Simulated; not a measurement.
{"formula": "C10H16BrN3", "space_group": "Cc", "property": "electric field gradients and quadrupole couplings", "method": {"name": "r²SCAN+rVV10", "program": "dft", "known_error": "In our tests on 74 crystals, 83 quadrupole couplings of various elements lay typically 10% from the measured ones, and within 25% four times in five, though small ones can be far off."}, "notes": ["The gradients are for atoms at rest. Vzz is the tensor's principal value of largest size. A coupling is the size of eQVzz/h, for the isotope's tabulated quadrupole moment Q (Stone, IAEA, INDC(NDS)-0833, 2021). A site's number counts its element's sites in the structure's order.", "Our tests had no ²H, and no ¹⁴N in a molecule. Where water or a CH₃, NH₃ or NH₄ group turns, a measured coupling is an average, and can be far smaller.", "The remaining notes are on the crystal's structure and ground state.", "In a crystal of molecules, the gap in r²SCAN+rVV10 was typically 35 to 45% narrower than by G₀W₀ in our tests."], "structure": {"cell": {"a": 10.169, "b": 11.779, "c": 10.255, "beta": 109.04}, "sites": [["C", "4a", 0, 0.0032, 0], ["C", "4a", 0.0214, 0.1658, 0.8118], ["C", "4a", 0.1217, 0.0672, 0.0294], ["C", "4a", 0.1308, 0.1489, 0.9339], ["C", "4a", 0.2275, 0.1231, 0.2798], ["C", "4a", 0.2398, 0.0497, 0.1615], ["C", "4a", 0.3538, 0.1082, 0.4078], ["C", "4a", 0.3899, 0.4795, 0.3787], ["C", "4a", 0.4005, 0.3986, 0.284], ["C", "4a", 0.4256, 0.1818, 0.646], ["H", "4a", 0.0314, 0.2281, 0.7376], ["H", "4a", 0.0427, 0.4553, 0.1267], ["H", "4a", 0.0782, 0.3996, 0.2915], ["H", "4a", 0.1333, 0.1, 0.3032], ["H", "4a", 0.2178, 0.2124, 0.2486], ["H", "4a", 0.2258, 0.1983, 0.9549], ["H", "4a", 0.2435, 0.0396, 0.6924], ["H", "4a", 0.2653, 0.2426, 0.4922], ["H", "4a", 0.2959, 0.4699, 0.8577], ["H", "4a", 0.3382, 0.0697, 0.1447], ["H", "4a", 0.318, 0.3057, 0.7041], ["H", "4a", 0.3155, 0.387, 0.1881], ["H", "4a", 0.3597, 0.0202, 0.4435], ["H", "4a", 0.4494, 0.1261, 0.3841], ["H", "4a", 0.4549, 0.2438, 0.8381], ["H", "4a", 0.4925, 0.4392, 0.073], ["N", "4a", 0.0325, 0.3903, 0.188], ["N", "4a", 0.3434, 0.1844, 0.5154], ["N", "4a", 0.4027, 0.2545, 0.7361], ["Br", "4a", 0.0963, 0.368, 0.5387]], "relaxed_in": "r²SCAN+rVV10", "starting_structure": "a measured one from the Crystallography Open Database"}, "values": {"sites": {"C1": {"Vzz_1e21_V_per_m2": 2.84, "asymmetry": 0.11}, "C2": {"Vzz_1e21_V_per_m2": 3.06, "asymmetry": 0.05}, "C3": {"Vzz_1e21_V_per_m2": 3.02, "asymmetry": 0.29}, "C4": {"Vzz_1e21_V_per_m2": 2.65, "asymmetry": 0.28}, "C5": {"Vzz_1e21_V_per_m2": -0.83, "asymmetry": 0.76}, "C6": {"Vzz_1e21_V_per_m2": -0.69, "asymmetry": 0.49}, "C7": {"Vzz_1e21_V_per_m2": 3.33, "asymmetry": 0.12}, "C8": {"Vzz_1e21_V_per_m2": 2.91, "asymmetry": 0.24}, "C9": {"Vzz_1e21_V_per_m2": 2.77, "asymmetry": 0.19}, "C10": {"Vzz_1e21_V_per_m2": 2.51, "asymmetry": 0.04}, "H1": {"Vzz_1e21_V_per_m2": 2.76, "asymmetry": 0.06, "isotope": "2H", "quadrupole_coupling_size_MHz": 0.191, "highest_NQR_line_MHz": 0.146}, "H2": {"Vzz_1e21_V_per_m2": 3.27, "asymmetry": 0.19, "isotope": "2H", "quadrupole_coupling_size_MHz": 0.226, "highest_NQR_line_MHz": 0.18}, "H3": {"Vzz_1e21_V_per_m2": 3.34, "asymmetry": 0.19, "isotope": "2H", "quadrupole_coupling_size_MHz": 0.231, "highest_NQR_line_MHz": 0.184}, "H4": {"Vzz_1e21_V_per_m2": 2.68, "asymmetry": 0.03, "isotope": "2H", "quadrupole_coupling_size_MHz": 0.185, "highest_NQR_line_MHz": 0.14}, "H5": {"Vzz_1e21_V_per_m2": 2.69, "asymmetry": 0.03, "isotope": "2H", "quadrupole_coupling_size_MHz": 0.186, "highest_NQR_line_MHz": 0.141}, "H6": {"Vzz_1e21_V_per_m2": 2.85, "asymmetry": 0.07, "isotope": "2H", "quadrupole_coupling_size_MHz": 0.197, "highest_NQR_line_MHz": 0.151}, "H7": {"Vzz_1e21_V_per_m2": 2.72, "asymmetry": 0.02, "isotope": "2H", "quadrupole_coupling_size_MHz": 0.188, "highest_NQR_line_MHz": 0.141}, "H8": {"Vzz_1e21_V_per_m2": 3.26, "asymmetry": 0.24, "isotope": "2H", "quadrupole_coupling_size_MHz": 0.225, "highest_NQR_line_MHz": 0.182}, "H9": {"Vzz_1e21_V_per_m2": 2.88, "asymmetry": 0.06, "isotope": "2H", "quadrupole_coupling_size_MHz": 0.199, "highest_NQR_line_MHz": 0.152}, "H10": {"Vzz_1e21_V_per_m2": 2.67, "asymmetry": 0.03, "isotope": "2H", "quadrupole_coupling_size_MHz": 0.185, "highest_NQR_line_MHz": 0.14}, "H11": {"Vzz_1e21_V_per_m2": 3.38, "asymmetry": 0.2, "isotope": "2H", "quadrupole_coupling_size_MHz": 0.233, "highest_NQR_line_MHz": 0.187}, "H12": {"Vzz_1e21_V_per_m2": 2.88, "asymmetry": 0.06, "isotope": "2H", "quadrupole_coupling_size_MHz": 0.199, "highest_NQR_line_MHz": 0.153}, "H13": {"Vzz_1e21_V_per_m2": 2.62, "asymmetry": 0.08, "isotope": "2H", "quadrupole_coupling_size_MHz": 0.181, "highest_NQR_line_MHz": 0.139}, "H14": {"Vzz_1e21_V_per_m2": 2.63, "asymmetry": 0.07, "isotope": "2H", "quadrupole_coupling_size_MHz": 0.182, "highest_NQR_line_MHz": 0.139}, "H15": {"Vzz_1e21_V_per_m2": 3.39, "asymmetry": 0.2, "isotope": "2H", "quadrupole_coupling_size_MHz": 0.235, "highest_NQR_line_MHz": 0.188}, "H16": {"Vzz_1e21_V_per_m2": 2.88, "asymmetry": 0.07, "isotope": "2H", "quadrupole_coupling_size_MHz": 0.199, "highest_NQR_line_MHz": 0.153}, "N1": {"Vzz_1e21_V_per_m2": -8.09, "asymmetry": 0.35, "isotope": "14N", "quadrupole_coupling_size_MHz": 4.0, "highest_NQR_line_MHz": 3.34}, "N2": {"Vzz_1e21_V_per_m2": -8.93, "asymmetry": 0.27, "isotope": "14N", "quadrupole_coupling_size_MHz": 4.41, "highest_NQR_line_MHz": 3.6}, "N3": {"Vzz_1e21_V_per_m2": -8.56, "asymmetry": 0.33, "isotope": "14N", "quadrupole_coupling_size_MHz": 4.23, "highest_NQR_line_MHz": 3.52}, "Br": {"Vzz_1e21_V_per_m2": 4.13, "asymmetry": 0.51, "Vzz_axis": "at 29° to the line to its nearest atom, an H", "isotope": "79Br", "quadrupole_coupling_size_MHz": 30.8, "highest_NQR_line_MHz": 16.1}}}, "ground_state": {"method": "r²SCAN+rVV10", "program": "dft", "energy_above_hull_meV_per_atom": 100, "magnetic_order": "none"}, "notes_on_the_results": {"notes": ["By Löwdin's projections, Br's p orbital along the axis of Vzz holds 1.87 electrons, and the two across it 1.91 each on average. These counts move charge from anions to cations, so they compare only between sites with like neighbours, and to about 0.03 electron. In our tests an imbalance of under 0.2 electron followed the gradient poorly."]}, "run_times": {"this_property": ["r²SCAN+rVV10 single point with electric field gradients (60 atoms, 96 k-points): 28 s on 16 vCPUs (AMD EPYC).", "r²SCAN+rVV10 single point (60 atoms, 96 k-points): 54 s on 16 vCPUs (AMD EPYC).", "Together these used 22 vCPU-minutes."]}}